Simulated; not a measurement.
{"formula": "YCo3ZnB", "space_group": "P6/mmm", "property": "magnetocrystalline anisotropy and orbital moments", "method": {"name": "r²SCAN with spin–orbit coupling, in the projected form, by second variation, summed by tetrahedra, without the spins' canting", "program": "dft", "known_error": "On 20 ferromagnetic metals in our tests, given their measured structures and orders, it had the measured easy direction for 16 and the anisotropy constant within a factor of two for 10, but another order can reverse its sign. r²SCAN has no unique form for spins that can tilt. On 60 random magnets with small cells, in the DFT code but with smearing, older PAW data and coarser k-meshes, the spin–orbit part in its multicollinear form, which we trust less, differed from the projected form's by a median of 21%, and had the other sign for 6."}, "notes": ["The anisotropy is for 0 K, and includes the dipolar energy. We haven't tested the orbital moments against measurements.", "An element's sites are numbered as they come in the structure.", "The remaining notes are on the crystal's structure and ground state.", "r²SCAN puts the magnetic metals Cr, Fe and Co too low in energy beside many of their compounds, so one that has been made can seem unstable, most of all where that element is among its competing phases.", "r²SCAN can give a metal moments that are too large, or that the real one lacks, and can choose the wrong order."], "caution": "The crystal's structure or ground state is in some doubt; see the notes after the results.", "values": {"anisotropy_constant_MJ_per_m3": -0.75, "anisotropy_energy_meV_per_magnetic_atom": -0.12, "easy_plane_at_right_angles_to": "c", "direction_is_clear_of_the_k_point_error": true, "field_that_turns_it_out_of_the_plane_T": 5.7, "spin_magnetisation_T": 0.33, "orbital_moments_μB": {"spins along c": {"Y1": -0.007, "Y2": -0.005, "Co": 0.057}, "spins along a": {"Y1": -0.009, "Y2": -0.013, "Co": 0.056}}}, "structure": {"cell": {"a": 5.078, "c": 6.832}, "sites": [["Y", "1a", 0, 0, 0], ["Y", "1b", 0, 0, 0.5], ["Co", "6i", 0.5, 0, 0.2952], ["Zn", "2c", "1/3", "2/3", 0], ["B", "2d", "1/3", "2/3", 0.5]], "relaxed_in": "r²SCAN", "starting_structure": "a calculated one, made by putting other elements into a structure from the Materials Project or the Crystallography Open Database and relaxing it with the learned potential PET-OMat"}, "ground_state": {"method": "r²SCAN", "program": "dft", "energy_above_hull_meV_per_atom": 48, "magnetic_order": "ferromagnetic", "kind_of_order_is_decided_in_this_method": false}, "notes_on_the_results": {"notes": ["Spin–orbit coupling is added to the collinear state by second variation. In r²SCAN the spin moments within atomic spheres are Y1 −0.19, Y2 −0.21, Co 0.98, Zn −0.04, B −0.07 μB.", "The spins lie in the plane at right angles to c. Along c they cost 0.118 meV per magnetic atom more, so K = −0.75 MJ/m³, to within about 0.01 from the k-points and how they are summed.", "In meV per magnetic atom, the energy along a less that along c is made of −0.112 from spin–orbit coupling in second variation with smearing, −0.003 from removing the smearing and −0.004 from the dipolar fields between the atoms (without a sample's shape). Half the change in each element's spin–orbit energy is Y −0.009, Co −0.104, Zn +0.001, B +0.000. That splits what two elements cause together equally between them, and would add up to the first part if second order were exact.", "Orbital moments are means over a site's atoms, projected on orthogonalised (Löwdin) atomic orbitals, in second variation, and positive where parallel to the atom's spin.", "As a magnet it has no easy axis, and so no magnetic hardness.", "The dipolar part is summed over the spin density of the run without spin–orbit coupling. It leaves out each atom's field on itself, taking an atom to be all the points that lie nearest to it. With touching spheres as the atoms, it would be −0.002 meV per magnetic atom, in place of −0.004.", "In its projected form, r²SCAN sees the spin density only along the direction that is being tested, so a tilt of the spins away from that direction has no exchange field. Symmetry lets the spins cant when they lie along some of these directions. The projected form leaves out the energy of that canting, which can exceed the whole anisotropy, and reverse its sign.", "The finest k-mesh has 3,072 points. The directions' energies are summed on it by tetrahedra, which have no smearing but converge more slowly with the k-mesh. The density, the spin and orbital moments and the elements' shares have a Gaussian smearing of 0.1 eV. The PAW data and the cutoff, of 561 eV, are the defaults of the DFT code.", "The remaining notes are on the crystal's structure and ground state.", "The magnetic order is undecided, since the lowest states are too close to rank with confidence."]}, "run_times": {"this_property": ["r²SCAN single point (12 atoms, 384 k-points, spin-polarised): 67 s on 4 vCPUs (Intel Xeon).", "NumPy and SciPy, dipolar sum over the spin density: 17 s on 4 vCPUs (Intel Xeon).", "r²SCAN single point with force-theorem magnetic anisotropy, continued from the converged state (12 atoms, 384 k-points, 3,072-point k-mesh for the non-self-consistent bands, spin-polarised): 8.5 min on 4 vCPUs (Intel Xeon).", "Together these used 40 vCPU-minutes."]}}